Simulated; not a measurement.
{"formula": "Nb3Mo(PO4)6", "space_group": "R3", "property": "orbital make-up of the electronic states", "method": {"name": "r²SCAN+U (U = 2.7 eV on Mo), with Löwdin's projections of the states", "program": "our DFT code", "known_error": "In our tests on eleven compounds of Cr to Ni, VASP's U, which acts on other orbitals than our DFT code's, gave the d states 1 to 9 points more of the valence edge, in one made the lowest empty state another band's, and moved the d states' centre up by up to 0.4 eV and the anion's p down by up to 0.6 in the five where those were compared, while another choice of orbitals often changes a share by 10 to 60% of itself."}, "notes": ["Our DFT code projects the states on free atoms' orbitals, made orthogonal by Löwdin's method, and our own script averages over energy, so counts and shares are approximate.", "A shell's centre is the mean energy of the middle 80% of its filled states, over all its element's atoms, and its marks are the means around their 10% and 90% points. Its count includes its share of the bonds, so a formally empty shell has one too.", "What a shell has below the lowest energy that is counted, as in the 2s bands of N, O and F, is left out, so its count can be short.", "Energies are from the valence-band top, and states are counted down to −12 eV. A shell may have gaps between its marks, so its centre is a mean and needn't be a level. Weight in a distant band can pull a mark far out, and the centre too.", "The U lowers the filled states of the shell that it acts on and raises the empty ones, so these figures depend on its size.", "The shares of the highest filled and the lowest empty state are means over any states that are degenerate with them. Those within 0.3 eV can differ, since a flatter band nearby can outweigh that state.", "The rest of the states lies in shells that aren't named, such as most elements' outer s, or in no orbital, as between the atoms. Most metals' empty p shells aren't projected on, so their neighbours' counts and shares take in part of that weight.", "The remaining notes are on the crystal's structure and ground state.", "The gap in r²SCAN+U may be too narrow, but a U on Mo or W can also open a gap in a crystal that is really a metal.", "r²SCAN+U can choose the wrong magnetic order, or give one to a crystal that really has none."], "caution": "The crystal's structure or ground state is in some doubt; see the notes after the results.", "structure": {"cell": {"a": 8.69, "c": 22.347}, "sites": [["Nb", "3a", 0, 0, 0], ["Nb", "3a", 0, 0, 0.216], ["Nb", "3a", 0, 0, 0.4984], ["Mo", "3a", 0, 0, 0.7151], ["P", "9b", 0.0502, 0.6627, 0.774], ["P", "9b", 0.0519, 0.3832, 0.2752], ["O", "9b", -0.0024, 0.1875, 0.263], ["O", "9b", 0.0209, 0.1945, 0.5516], ["O", "9b", 0.058, 0.8372, 0.7687], ["O", "9b", 0.0496, 0.8463, 0.053], ["O", "9b", 0.1607, 0.6852, 0.1151], ["O", "9b", 0.1497, 0.6608, 0.8305], ["O", "9b", 0.1755, 0.4571, 0.619], ["O", "9b", 0.1722, 0.4456, 0.3283]], "relaxed_in": "r²SCAN+U (U = 2.7 eV on Mo)", "starting_structure": "a guess, made by putting other elements into another crystal's structure, and relaxing or resizing it with learned potentials"}, "values": {"filled_shells": {"Nb 4d": {"electrons_per_atom": 2.5, "centre_eV": -6.33, "lower_mark_eV": -10.0, "upper_mark_eV": -3.5}, "Mo 4d": {"electrons_per_atom": 4.0, "centre_eV": -2.45, "lower_mark_eV": -7.0, "upper_mark_eV": 0.0}, "P 3p": {"electrons_per_atom": 1.0, "centre_eV": -6.86, "lower_mark_eV": -8.6, "upper_mark_eV": -3.8}, "O 2p": {"electrons_per_atom": 5.0, "centre_eV": -4.64, "lower_mark_eV": -8.3, "upper_mark_eV": -2.2}}, "shares_within_0.3_eV_of_the_valence_band_top_percent": {"Mo 4d": 61, "O 2p": 31, "P 3p": 3, "Nb 4d": 2, "the rest": 3}, "shares_within_0.3_eV_of_the_conduction_band_bottom_percent": {"Nb 4d": 69, "O 2p": 20, "P 3p": 5, "the rest": 6}, "shares_of_the_highest_filled_state_percent": {"Mo 4d": 61, "O 2p": 33, "P 3p": 2, "Nb 4d": 1, "the rest": 3}, "shares_of_the_lowest_empty_state_percent": {"Nb 4d": 70, "O 2p": 17, "P 3p": 7, "the rest": 7}, "other_spins_edge_below_the_valence_band_top_eV": 1.83, "other_spins_edge_above_the_conduction_band_bottom_eV": 0.02, "top_and_bottom_have_opposite_spins": false}, "ground_state": {"method": "r²SCAN+U", "program": "our DFT code", "energy_above_hull_meV_per_atom": 0, "magnetic_order": "ferromagnetic", "kind_of_order_is_decided_in_this_method": false}, "notes_on_the_results": {"notes": ["The remaining notes are on the crystal's structure and ground state.", "The magnetic order is undecided, since the lowest states are too close to rank with confidence. The spins lie 8.7 Å or more apart and hardly couple, so they would be paramagnetic at all but the lowest temperatures."]}, "run_times": {"this_property": ["Our DFT code, r²SCAN+U single point with density of states (34 atoms, 4×4×4 k-mesh, 8×8×8 k-mesh for the density of states, spin-polarised): 3.7 min on 16 vCPUs (AMD EPYC)."]}}